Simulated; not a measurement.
{"formula": "Zr2TiAl", "space_group": "Fm-3m", "property": "magnetocrystalline anisotropy and orbital moments", "method": {"name": "r²SCAN with spin–orbit coupling, by second variation with a local stand-in for r²SCAN's exchange–correlation kernel in the spins' response", "program": "dft", "known_error": "We haven't tested its orbital moments against measurements."}, "notes": ["Orbital moments are means over a site's atoms, within atomic spheres, in second variation, and positive where parallel to the atom's spin.", "The finest k-mesh has 512 points, with 56 empty bands and a smearing of 0.1 eV.", "The remaining notes are on the crystal's structure and ground state.", "A real form can lie above another if it is made at high pressure or temperature. DFT can also misrank two forms, as r²SCAN puts rutile above anatase, and hcp Co above bcc.", "r²SCAN can give a metal moments that are too large, or that the real one lacks, and can choose the wrong order."], "caution": "The crystal's structure or ground state is in some doubt; see the notes after the results.", "values": {"anisotropy_constant_MJ_per_m3": null, "spin_magnetisation_T": 0.38, "orbital_moments_μB": {"spins along a": {"Ti": -0.028}}}, "structure": {"cell": {"a": 6.855}, "sites": [["Zr", "8c", 0.25, 0.25, 0.25], ["Ti", "4a", 0, 0, 0], ["Al", "4b", 0.5, 0.5, 0.5]], "relaxed_in": "r²SCAN", "starting_structure": "a calculated one from the Materials Project"}, "ground_state": {"method": "r²SCAN", "program": "dft", "energy_above_hull_meV_per_atom": 69, "magnetic_order": "ferromagnetic"}, "notes_on_the_results": {"notes": ["Spin–orbit coupling is added to the collinear state by second variation. In r²SCAN the spin moments within atomic spheres are Zr 0.20, Ti 1.61, Al −0.06 μB.", "The crystal and its order are cubic, so to second order in the coupling no direction is favoured. The fourth-order constant that is left isn't calculated. In a metal it is usually some hundredths of a MJ/m³, but can be much more where an atom has a large orbital moment.", "The remaining notes are on the crystal's structure and ground state.", "Another structure of this formula, one from Alexandria in space group P4/mmm, lies 39 meV per atom below the crystal."]}, "run_times": {"this_property": ["r²SCAN single point with force-theorem magnetic anisotropy (4 atoms, 8×8×8 k-mesh, spin-polarised): 12 s on 4 vCPUs (AMD EPYC)."]}}